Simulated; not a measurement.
{"formula": "CeAgBr6", "space_group": "P-1", "property": "effective masses", "method": {"name": "r²SCAN+rVV10 without spin–orbit coupling or phonons, as the bare bands' conductivity masses, averaged over each edge's carriers at 300 K", "program": "The DFT code and BoltzTraP2 26.3.1", "known_error": "We have no test on magnets or on f bands, whose masses depend strongly on the functional."}, "notes": ["A carrier's mass is the harmonic mean over directions.", "The distance to the next band is the least at one k-point, among the states within 0.1 eV of the edge.", "The moments are held in their order, which a real crystal may have lost at 300 K. Another order, even of nearly the same energy, can halve or double a heavy mass.", "The remaining notes are on the crystal's structure and ground state.", "r²SCAN leaves the 4f electron of trivalent Ce at the Fermi level, which can make an insulator a metal. A partly filled 4f shell has several states in r²SCAN, and a calculation can end in one that is up to 0.1 eV per atom above the lowest.", "r²SCAN+rVV10 can choose the wrong magnetic order, or give one to a crystal that really has none."], "caution": "Some of these results are doubtful; see the notes after them.", "values": {"electron_mass_mₑ": 1.2, "electron_masses_by_direction_mₑ": {"at 4° from [01−1]": 0.44, "at 4° from [111]": 9.6, "at 16° from [1−10]": 36}, "electron_density_of_states_mass_mₑ": 7.5, "effective_density_of_conduction_states_at_300_K_per_cm3": 5.1e+20, "distance_to_the_next_conduction_band_of_its_spin_eV": 0.5, "hole_mass_mₑ": 1.1, "hole_masses_by_direction_mₑ": {"along [01−1]": 0.45, "at 11° from [111]": 3.2, "at 17° from [1−10]": 13}, "hole_density_of_states_mass_mₑ": 4.8, "effective_density_of_valence_states_at_300_K_per_cm3": 2.6e+20, "distance_to_the_next_valence_band_of_its_spin_eV": 0.3}, "structure": {"cell": {"a": 6.583, "b": 6.62, "c": 6.946, "alpha": 78, "beta": 86.72, "gamma": 61.86}, "sites": [["Ag", "1a", 0, 0, 0], ["Ce", "1b", 0, 0, 0.5], ["Br", "2i", 0.0168, 0.3173, 0.7106], ["Br", "2i", 0.3018, 0.0335, 0.2044], ["Br", "2i", 0.354, 0.6575, 0.7483]], "relaxed_in": "r²SCAN+rVV10", "starting_structure": "a calculated one from the Alexandria database"}, "ground_state": {"method": "r²SCAN+rVV10", "program": "dft", "energy_above_hull_meV_per_atom": 56, "magnetic_order": "antiferromagnetic"}, "notes_on_the_results": {"notes": ["The gap of these bands, 0.26 eV, is well under HSE06's, 1.00, so their edges may be other states than the real ones, or have other shapes.", "The conduction band may be cerium's 4f, which r²SCAN misplaces.", "The magnetic cell is twice as large as the crystal's primitive cell. That folds the bands, so the next band can be the same one, brought from another wavevector.", "A check of the slopes at some points suggests that the interpolation makes the electrons about 9% too heavy.", "The remaining notes are on the crystal's structure and ground state.", "The crystal's relaxation began in space group C2/m with 8 atoms in the primitive cell, and didn't keep that symmetry.", "Against the structure on which the magnetic orders were first compared, the lowest one's relaxation strains the crystal by up to 8.3% and shifts atoms by up to 0.33 Å.", "In r²SCAN+rVV10, a gap as narrow as this crystal's is often half the real one, or less.", "Its Ce comes out tetravalent, with no moment, which is doubtful in a compound without N, O, F or Cl: in our tests Ce was trivalent in all 30 such compounds that had a gap and a measured structure, though most of their formulas ask for that. So the real crystal, if it exists, may have moments on Ce, and then a narrower gap or none, whatever the method's usual error."]}, "run_times": {"this_property": ["r²SCAN+rVV10 single point with band energies, 6 runs (16 atoms, 224 k-points, spin-polarised): from 42 s (bands at 58 k-points) to 2.4 min (bands at 320 k-points) on 16 vCPUs, summing to 8.1 min.", "BoltzTraP2, band interpolation and Boltzmann transport (16 atoms, 8 bands, 592 irreducible k-points): 7 s on 4 vCPUs (AMD EPYC).", "Together these used 2.2 vCPU-hours."]}}